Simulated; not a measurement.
{"formula": "AlGeP", "space_group": "P3m1", "property": "Seebeck coefficient against doping and temperature", "of": {"carriers": "holes"}, "method": {"name": "Boltzmann equation at a constant relaxation time, on HSE06's bands with spin–orbit coupling, as our own script fitted them to its levels and r²SCAN's", "program": "The DFT code and BoltzTraP2 26.3.1", "known_error": "In our tests on 16 doped crystals with gaps under 1 eV in r²SCAN, it missed 66 measured coefficients by 20 μV/K in the median, and nine in ten by under 70. Our checks add no k-points between the lines that a note describes, so a value can occasionally be off by several times what they show, above all where many bands cross near an edge, as in a supercell."}, "notes": ["Each mass is that of one parabolic band with as many holes and the same conductivity or Seebeck coefficient.", "While one sign of carrier conducts, the coefficient depends on how the relaxation time changes with energy, and not on its length. The second set of values has scattering in proportion to the density of states, which in doped crystals missed measurements by more, nearly always falling short, and sometimes had the wrong sign.", "Doping only moves the Fermi level in the static crystal's bands, which is crude at 10²¹ per cm³. Phonon drag and polarons are left out, and whether the crystal can be so doped or so heated isn't calculated."], "caution": "Some of these results are doubtful; see the notes after them.", "structure": {"cell": {"a": 3.92, "c": 9.641}, "sites": [["Al", "1a", 0, 0, 0], ["Al", "1b", "1/3", "2/3", 0.3268], ["Ge", "1a", 0, 0, 0.7411], ["Ge", "1c", "2/3", "1/3", 0.6521], ["P", "1b", "1/3", "2/3", 0.0816], ["P", "1c", "2/3", "1/3", 0.4067]], "relaxed_in": "r²SCAN", "starting_structure": "a calculated one from the Alexandria database"}, "values": {"net_doping_per_cm3": [1e+18, 1e+19, 1e+20, 1e+21], "seebeck_coefficient_microvolt_per_K": {"300 K": [392, 207, 71, 20], "600 K": [503, 310, 146, 40], "900 K": [570, 379, 200, 61]}, "seebeck_coefficient_with_scattering_by_density_of_states_microvolt_per_K": {"300 K": [317, 137, 29, 12], "600 K": [426, 234, 82, 25], "900 K": [494, 301, 132, 35]}, "seebeck_coefficient_by_axis_microvolt_per_K": {"a": {"300 K": [393, 208, 71, 19], "600 K": [504, 310, 146, 39], "900 K": [572, 379, 200, 58]}, "c": {"300 K": [364, 178, 66, null], "600 K": [477, 284, 130, 130], "900 K": [432, 372, 209, 215]}}, "conductivity_over_relaxation_time_1e18_per_ohm_m_s": {"300 K": [0.095, 0.88, 6.0, 47], "600 K": [0.069, 0.67, 5.5, 46], "900 K": [0.059, 0.58, 5.2, 44]}, "conductivity_over_relaxation_time_by_axis_1e18_per_ohm_m_s": {"a": {"300 K": [0.14, 1.3, 8.9, 70], "600 K": [0.1, 0.99, 8.2, 68], "900 K": [0.087, 0.86, 7.8, 65]}, "c": {"300 K": [0.0043, 0.037, 0.18, null], "600 K": [0.0025, 0.024, 0.17, 1.5], "900 K": [0.0021, 0.019, 0.16, 2.3]}}, "undoped_seebeck_coefficient_microvolt_per_K": {"600 K": -76, "900 K": -111}, "undoped_seebeck_coefficient_with_scattering_by_density_of_states_microvolt_per_K": {"600 K": 508, "900 K": 286}, "undoped_seebeck_coefficient_by_axis_microvolt_per_K": {"a": {"600 K": 185, "900 K": 69}, "c": {"600 K": -1177, "900 K": -866}}, "undoped_conductivity_over_relaxation_time_1e18_per_ohm_m_s": {"600 K": 7e-05, "900 K": 0.0061}, "undoped_conductivity_over_relaxation_time_by_axis_1e18_per_ohm_m_s": {"a": {"600 K": 8.5e-05, "900 K": 0.0073}, "c": {"600 K": 4e-05, "900 K": 0.0035}}, "undoped_carriers_of_each_sign_per_cm3": {"600 K": 500000000000000.0, "900 K": 4.8e+16}, "fermi_level_below_the_valence_band_top_eV": {"300 K": [-0.05, 0.01, 0.13, 0.47], "600 K": [-0.17, -0.05, 0.1, 0.47], "900 K": [-0.32, -0.14, 0.07, 0.46]}, "conductivity_mass_in_electron_masses": {"300 K": [0.3, 0.32, 0.47, 0.6], "600 K": [0.41, 0.42, 0.51, 0.62], "900 K": [0.48, 0.49, 0.54, 0.64]}, "seebeck_mass_in_electron_masses": {"300 K": [0.46, 0.48, 0.52, 0.65], "600 K": [0.54, 0.55, 0.63, 0.67], "900 K": [0.63, 0.63, 0.69, 0.69]}, "highest_power_factor_over_relaxation_time_1e10_W_per_m_K2_s": {"300 K": 5.0, "600 K": 15, "900 K": 26}, "doping_at_that_power_factor_per_cm3": {"300 K": 4e+20, "600 K": 4e+20, "900 K": 4e+20}, "seebeck_coefficient_at_that_power_factor_microvolt_per_K": {"300 K": 51, "600 K": 90, "900 K": 124}, "with_a_coefficient_of_at_least_100_microvolt_per_K": {"highest_power_factor_over_relaxation_time_1e10_W_per_m_K2_s": {"300 K": 4.1, "600 K": 14}, "doping_at_that_power_factor_per_cm3": {"300 K": 2e+19, "600 K": 3e+20}, "seebeck_coefficient_at_that_power_factor_microvolt_per_K": {"300 K": 149, "600 K": 101}}, "gap_of_these_bands_eV": 1.2}, "ground_state": {"method": "r²SCAN", "program": "dft", "energy_above_hull_meV_per_atom": 63, "magnetic_order": "none"}, "notes_on_the_results": {"notes": ["The bands are r²SCAN's, corrected by a fit to HSE06's own levels at 54 k-points. Near the edges the fit misses a point that is left out of it by about 3 meV, on average.", "The bands have a gap of 1.20 eV, against a gap of 0.92 eV in r²SCAN with spin–orbit coupling.", "Within 0.3 eV of their top, the valence bands have maxima at Γ (one valley) and at Γ (one valley, 0.18 eV lower).", "The sums count the calculated bands' states within 1.2 eV of the band edges, with BoltzTraP2's limit on the Fermi function's argument (fd._FD_XMAX) set to 60. For the second set, our script finds the mean squared velocity at each energy in bins of 0.005 meV, on up to eight randomly shifted k-meshes.", "BoltzTraP2 interpolated the bands from 843 k-points that symmetry leaves distinct, and misses further points near the edges by about 1 meV. The crystal's lattice planes lie up to 9.6 Å apart, so each k-point near a band edge was put on a line of 16 across the zone, at right angles to those planes. As a check, the sums were repeated with lines of half as many, and with a Fourier series that is smoother from one line to the next, each time with other random shifts. That changes the given tables of Seebeck coefficients and conductivities by 3% or less, with a coefficient's size taken as at least 86 μV/K and at most 500. The values along an axis are null wherever it conducts under 2% as well as the best, since the fit's errors of a few meV can exceed the bands' own dispersion along it.", "The undoped values hang on the gap, and the coefficient above all on the assumption that electrons and holes have the same relaxation time. At 600 and 900 K the two sets disagree even in its sign, so the bands alone don't settle it. At 600 and 900 K they hold only for a perfect crystal, since a real one's defects can outnumber so few carriers. At 300 K so few carriers cross the gap that they aren't given.", "The values without an axis are for grains of all orientations side by side. It can conduct under 5% as well along c as it does at best, so the coefficient there is of little use, and a few carriers of the other sign can set it.", "The highest power factor is sought among the dopings of 10¹⁷ to 10²¹ per cm³ that give the coefficient the carriers' own sign, and leave the Fermi level within 0.5 eV of the gap. At 300 and 600 K its coefficient is under 100 μV/K in size, so the carriers' own conduction of heat would leave a poor thermoelectric.", "The remaining notes are on the crystal's structure and ground state.", "At its size, the gap in r²SCAN is typically 20 to 40% too narrow, by our tests, and can be under half the real one."]}, "run_times": {"this_property": ["r²SCAN+SOC single point with band energies, 3 runs (6 atoms, 72 k-points): from 7 s (bands at 50 k-points) to 16 s (bands at 166 k-points) on 16 vCPUs (AMD EPYC), summing to 38 s.", "r²SCAN+SOC single point with band energies, 3 runs (6 atoms, 72 k-points): from 8 s (bands at 7 k-points) to 12 s (bands at 13 k-points) on 4 vCPUs (AMD EPYC), summing to 29 s.", "Gaussian-process model of a hybrid's correction to the bands, 3 runs: 1 to 2 s each on 4 vCPUs (AMD EPYC), summing to 5 s.", "HSE06+SOC single point with band energies, 2 runs (6 atoms, 81 k-points, light settings): 93 s (bands at 18 k-points) and 1.8 min (bands at 23 k-points) on 16 vCPUs (AMD EPYC).", "r²SCAN+SOC single point with band energies, 3 runs (6 atoms, 72 k-points): from 22 s (bands at 169 k-points) to 26 s (bands at 170 k-points) on 16 vCPUs (Intel Xeon), summing to 72 s.", "BoltzTraP2, band interpolation and Boltzmann transport, 3 runs (6 atoms, 12 bands): from 30 s (843 irreducible k-points) to 35 s (675 irreducible k-points) on 4 vCPUs (AMD EPYC), summing to 99 s.", "BoltzTraP2, band interpolation and search for valleys (6 atoms, 12 bands, 340 irreducible k-points): 8 s on 4 vCPUs (AMD EPYC).", "Together these used 92 vCPU-minutes."]}}